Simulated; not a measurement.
{"formula": "Ba2In2O5", "space_group": "Ima2", "property": "doping limits", "method": {"name": "r²SCAN supercells of the charged native defects, at one k-point, corrected for their size, and set against HSE06's band edges", "program": "VASP 6.6.1, with our DFT code for the band edges and the permittivity, and pydefect 0.10.1 for the correction", "known_error": "Where two crystals' limits differed by 0.75 eV or more, the one with the lower value had reached the higher measured carrier density in 26 of 26 p-type pairs, mostly against three oxides, and 36 of 47 n-type ones, and in wide gaps the limits can be too hopeful by 0.7 eV or more."}, "notes": ["The limits are from vacancies of Ba, In and O; interstitial Ba, In and O; the antisites O on Ba, O on In, Ba on O, In on O, In on Ba and Ba on In. Net charges are in brackets, with any spin. With its electrons paired, each is taken at its usual charges, or, if it has none, at growing charges of both signs, up to one that is too great for it, and beyond 4 only as far as its ions' full charges lead. Unpaired electrons are tried where one of those states has a level for them. A listed state needn't be the defect's stable one anywhere in the gap, and at a high charge may include carriers that the host traps beside it. The supercell has 90 atoms, and its images lie 12.6 Å apart. There, at one mean-value k-point, away from Γ, VASP relaxed 103 defect structures with PBEsol, and then, with r²SCAN, each defect's best at each charge that it held. A relaxation stops, often at its first step in the second functional, once it is predicted to gain under 4 meV more in the first or 8 meV in the second, and that gain is counted. One that runs out of steps may have up to 50 meV left. The size correction (after Kumagai and Oba) uses a static permittivity of 13.0 to 16.7 by axis.", "A limit is the Fermi level at which the first of these native defects costs nothing, and says nothing of whether a dopant dissolves or is shallow.", "The remaining notes are on the crystal's structure and ground state.", "The gap of an oxide of Zn, Cd, In or tetravalent Sn in r²SCAN is often half the real one."], "caution": "Some of these results are doubtful; see the notes after them.", "values": {"host_band_gap_eV": 2.19, "p_type_limit_above_valence_band_eV": 0.24, "n_type_limit_below_conduction_band_eV": -0.31, "growth_for_these_limits": "the best for each doping"}, "structure": {"cell": {"a": 16.709, "b": 6.135, "c": 5.983}, "sites": [["Ba", "8c", 0.1089, 0.0153, 0], ["In", "4a", 0, 0, 0.4952], ["In", "4b", 0.25, 0.5633, 0.0263], ["O", "4b", 0.25, 0.6332, 0.3687], ["O", "8c", 0.0081, 0.7459, 0.2488], ["O", "8c", 0.1371, 0.0537, 0.4742]], "relaxed_in": "r²SCAN", "starting_structure": "a calculated one from the Materials Project"}, "ground_state": {"method": "r²SCAN", "program": "our DFT code", "energy_above_hull_meV_per_atom": 1, "magnetic_order": "none"}, "notes_on_the_results": {"notes": ["Aligned by the mean electrostatic potential, HSE06's valence-band top lies 0.57 eV below r²SCAN's, and its conduction-band bottom 0.23 eV above r²SCAN's, whose gap is 1.38 eV with the supercell's settings. The chemical potentials are bounded by the crystal's competing phases, calculated in our DFT code with r²SCAN at 0 K, and by O₂ at 1000 K and 1 bar, with free energies from CODATA and the NIST-JANAF tables. Any lower form of its own formula is ignored. These energies put the crystal 1 meV per atom above its competing phases of other formulas, which is within the functional's error, so it is taken as level with them, which narrows the chemical potentials' range or fixes them.", "p-type limit: 0.24 eV, counted from the valence-band top into the gap. With the Fermi level there, the O vacancy (2+) costs nothing. By HSE06's edges that is too near the edge to tell whether p-type doping is hindered. This is with chemical potentials, counted from the elements at 0 K, of −4.58 eV for Ba, −3.11 eV for In and −1.10 eV for O, in equilibrium with O₂ gas at 1000 K and 1 bar, solid Ba₃In₂O₆ from the Materials Project and solid BaIn₂O₄ from OQMD.", "In that growth, with the Fermi level at the valence-band top, the formation energies, in the order in which the donors would pin it, are −0.48 eV for the O vacancy (2+), 0.68 eV for interstitial In (3+), 1.41 eV for Ba on O (4+), 1.93 eV for In on O (5+), 0.62 eV for In on Ba (+), 2.65 eV for In on O (4+, spin 1/2), 1.48 eV for interstitial Ba (2+), 2.22 eV for In on O (3+), 3.78 eV for Ba on O (3+, spin 1/2), 4.10 eV for Ba on O (2+), 3.91 eV for O on In (+), 3.93 eV for interstitial In (+) and 5.52 eV for In on O (+). Where a defect costs more at a greater charge, by these energies it never takes that charge with the Fermi level in the gap. For a lower form of In on O (5+) there is only a rough estimate from PBEsol, by which it would pin the Fermi level later. Around the O vacancy (2+), its 2 nearest In (at first 2.15 Å away) move about 0.15 Å outwards.", "n-type limit: −0.31 eV, counted from the conduction-band bottom into the gap, and so inside the band. Only with the Fermi level there would interstitial O (2−) cost nothing. This is with chemical potentials, counted from the elements at 0 K, of −2.51 eV for Ba, 0.00 eV for In and −3.17 eV for O, in equilibrium with elemental In, solid Ba₃In₂O₆ from the Materials Project and solid BaIn₂O₄ from OQMD.", "In that growth, with the Fermi level at the conduction-band bottom, the formation energies, in the order in which the acceptors would pin it, are 0.63 eV for interstitial O (2−), 3.16 eV for the In vacancy (3−), 2.92 eV for the Ba vacancy (2−), 1.62 eV for Ba on In (−), 8.93 eV for O on In (5−), 5.39 eV for In on O (3−), 2.08 eV for interstitial O (−, spin 1/2), 6.49 eV for O on In (3−), 6.83 eV for O on In (2−, spin 1/2), 3.71 eV for In on O (−), 7.42 eV for O on Ba (2−), 8.47 eV for O on In (−) and 8.53 eV for O on Ba (−, spin 1/2). Where a defect costs more at a greater charge, by these energies it never takes that charge with the Fermi level in the gap. For the In vacancy (2−), O on Ba (4−) and a lower form of O on In (−) there is only a rough estimate from PBEsol, by which each would pin the Fermi level later. Interstitial O (2−) has 2 In at 2.15 to 2.19 Å and 2 Ba at 2.74 Å.", "O on Ba (2+), O on Ba (+), O on In (3+) and O on In (2+) are left out, since each doesn't hold that charge here, and takes electrons from the valence band or from distant atoms. Interstitial In (2+), In on O (2+), O on In (4−), Ba on O (2−), Ba on O (−), In on O (2−) and In on Ba (−) are left out, since each doesn't hold that charge here, and gives electrons to the conduction band or to distant atoms. Whether a defect holds a charge was tested only in PBEsol or r²SCAN, so a state that is left out might be held with the Fermi level between r²SCAN's band edge and HSE06's. Both limits lie beyond r²SCAN's own band edges, so such a state could pin the Fermi level sooner. A hole or an electron in a wide orbital that is made of a band's own states is taken to move with that band's edge from r²SCAN to HSE06. The formation energies above include that change, which is 0.46 eV for In on O (3−).", "The remaining notes are on the crystal's structure and ground state.", "Learned potentials relaxed some other structures of this formula and put them higher, and DFT didn't calculate them, so one may still be lower."]}, "run_times": {"this_property": ["Our DFT code, r²SCAN single point (18 atoms, 32 k-points): 19 s on 4 vCPUs (Intel Xeon Platinum 8375C).", "Our DFT code, HSE06 single point (18 atoms, 64 k-points): 1.8 min on 16 vCPUs (AMD EPYC).", "Our DFT code, r²SCAN single point with band energies (18 atoms, 64 k-points, bands at 4 k-points): 21 s on 4 vCPUs (AMD EPYC).", "Our DFT code, r²SCAN DFPT Γ-point phonons, permittivity and Born charges with their ground state (18 atoms, 72 k-points, further k-points of its own for the field's response): 2.1 min on 16 vCPUs (Intel Xeon).", "pydefect, finite-size charge corrections, 130 runs: 2 to 4 s each on 4 vCPUs (AMD EPYC), summing to 4.8 min.", "Its runs, timed or not, include those on the perfect crystal, and any on an element, but not those behind its hull of competing phases."]}}